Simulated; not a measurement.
{"formula": "CuInZrSe3", "space_group": "Cmcm", "property": "point defect", "of": {"defect": "Co on Zr's site"}, "method": {"name": "HSE06 supercell at one k-point, with the atoms held where r²SCAN left them after a search in PBEsol, and corrected for its size", "program": "VASP 6.6.1, with our DFT code for the band gap and the permittivities, and pydefect 0.10.1 for the correction", "known_error": "Twelve levels of V to Ni in five semiconductors, none an oxide or halide, lay 0.2 eV too near the valence band on average and up to 0.75."}, "notes": ["Charges from +1 to −3 were calculated, in a supercell of 60 atoms whose images lie 10.1 Å apart. There, at one mean-value k-point, away from Γ, VASP relaxed 27 defect structures with PBEsol, and then, with r²SCAN, the best at each charge that the defect held. A relaxation stops, often at its first step in the second functional, once it is predicted to gain under 4 meV more in the first or 8 meV in the second, and that gain is counted. One that runs out of steps may have up to 50 meV left. The size correction (after Kumagai and Oba) uses a static permittivity of 40 to 75 by axis, from our DFT code's perturbation theory with r²SCAN. That functional gives this crystal a direct gap of only 0.44 eV, so the permittivity is a rough one, from a coarse k-mesh that avoids the points of high symmetry.", "Where Co has a partly filled d or f shell, its levels are less sure, since its structures and spins come from semilocal functionals, and a hybrid too can misplace such a shell.", "Only the nearest neighbours are listed, so longer bonds may be left out.", "The remaining notes are on the crystal's structure and ground state.", "r²SCAN puts Cu's and Ag's filled d levels too high, so such a compound's gap is typically 0.6 to 1.1 eV too narrow, and can close."], "caution": "Some of these results are doubtful; see the notes after them.", "values": {"host_band_gap_eV": 0.79, "stable_charges": null, "transition_levels": [{"charges": "0/-1", "above_valence_band_eV": null, "below_conduction_band_eV": null}, {"charges": "-1/-2", "above_valence_band_eV": null, "below_conduction_band_eV": null}]}, "structure": {"cell": {"a": 3.845, "b": 14.425, "c": 10.137}, "sites": [["Cu", "4c", 0, 0.4647, 0.25], ["In", "4c", 0, 0.749, 0.25], ["Zr", "4a", 0, 0, 0], ["Se", "4c", 0, 0.0691, 0.25], ["Se", "8f", 0, 0.3716, 0.0532]], "relaxed_in": "r²SCAN", "starting_structure": "a calculated one from the Alexandria database"}, "ground_state": {"method": "r²SCAN", "program": "our DFT code", "energy_above_hull_meV_per_atom": 51, "magnetic_order": "none"}, "notes_on_the_results": {"notes": ["VASP then ran HSE06 on three of the defect's structures and on the perfect cell, with the atoms held. Those are the states that were stable in r²SCAN or might become so, with any other spin that lay lowest in PBEsol but that neither of the two could hold, and the hybrid hasn't tested any other charge. The valence-band top is the perfect cell's highest level, moved by r²SCAN's step from its k-point to the true top, and the gap of 0.8 eV is HSE06's by our DFT code.", "As the Fermi level rises through the gap, the defect's charge seems to go from 0 to −1, then −2. (0/−1) isn't settled: at a charge of 0, a further hole may well be held like the one before it, but this method can't show by how much. (−1/−2) isn't settled: at a charge of −1, a further hole may well be held like the one before it, but this method can't show by how much. It isn't known whether the defect can turn positive.", "Counting from the valence-band top, the study from r²SCAN's energies, in the same gap, has (0/−1) not settled; (−1/−2) not settled; (−2/−3) at 0.46 eV. Not all of that study's levels are settled.", "At a charge of −2, with three unpaired electrons and 91% of the atoms' spin on one Co, it has 6 Se at 2.66 to 2.72 Å and 4 Cu at 3.33 Å, where Zr had 6 Se at 2.72 Å and 4 Cu at 3.22 Å.", "These further numbers aren't settled. By HSE06's own states, at −1, −2 and −3, (−1/−2) lies 1.09 eV inside the valence band."]}, "run_times": {"this_property": ["Our DFT code, r²SCAN single point, 2 runs (12 atoms): 12 s (48 k-points) and 21 s (144 k-points) on 4 vCPUs (AMD EPYC).", "Our DFT code, HSE06 single point with band energies (12 atoms, 81 k-points, bands at 4 k-points): 4.2 min on 16 vCPUs (AMD EPYC).", "Our DFT code, HSE06 single point (12 atoms, 81 k-points): 1.8 min on 16 vCPUs (AMD EPYC).", "Our DFT code, r²SCAN single point with band energies (12 atoms, 80 k-points, bands at 4 k-points): 17 s on 4 vCPUs (AMD EPYC).", "Our DFT code, r²SCAN DFPT permittivity and Born charges with their ground state (12 atoms, 48 k-points): 4.4 min on 16 vCPUs (AMD EPYC).", "Our DFT code, r²SCAN DFPT Γ-point phonons with their ground state (12 atoms, 48 k-points): 22 min on 16 vCPUs (AMD EPYC).", "pydefect, finite-size charge corrections, 32 runs: 2 to 4 s each on 4 vCPUs (AMD EPYC), summing to 80 s.", "Its runs, timed or not, include those on the perfect crystal, and the semilocal search for the defect's structures."]}}